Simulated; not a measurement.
{"formula": "V5MnRu2", "space_group": "I4/mmm", "property": "orbital make-up of the electronic states", "method": {"name": "r²SCAN, with Löwdin's projections of the states", "program": "our DFT code", "known_error": "In our tests on 61 crystals, our DFT code and VASP agreed within 0.05 eV on a centre and 1 point on a share nine times in ten, but another choice of orbitals often changes a share by 10 to 60% of itself, and typically moves a centre by 0.1 eV, or by 0.3 for an early metal's d and 0.7 for a metal's p."}, "notes": ["Our DFT code projects the states on free atoms' orbitals, made orthogonal by Löwdin's method, and our own script averages over energy, so counts and shares are approximate.", "A shell's centre is the mean energy of the middle 80% of its filled states, over all its element's atoms, and its marks are the means around their 10% and 90% points. Its count includes its share of the bonds, so a formally empty shell has one too.", "Energies are from the Fermi level, and states are counted down to −12 eV, or −17 for V 3d. A shell may have gaps between its marks, so its centre is a mean and needn't be a level. Weight in a distant band can pull a mark far out, and the centre too.", "Densities of states are of both spins, and are converged to about 5%, except beside narrow peaks and in dips. Those at the Fermi level are averaged over about 0.1 eV, so beside a steep edge they take in its tail.", "The rest of the states lies in shells that aren't named, such as most elements' outer s, or in no orbital, as between the atoms. Most metals' empty p shells aren't projected on, so their neighbours' counts and shares take in part of that weight.", "The remaining notes are on the crystal's structure and ground state.", "r²SCAN can give a metal moments that are too large, or that the real one lacks, and can choose the wrong order."], "structure": {"cell": {"a": 4.177, "c": 11.885}, "sites": [["V", "2a", 0, 0, 0], ["V", "8g", 0, 0.5, 0.1213], ["Mn", "2b", 0, 0, 0.5], ["Ru", "4e", 0, 0, 0.2509]], "relaxed_in": "r²SCAN", "starting_structure": "a calculated one from the Alexandria database"}, "values": {"filled_shells": {"V 3d": {"electrons_per_atom": 3.9, "centre_eV": -2.2, "lower_mark_eV": -4.3, "upper_mark_eV": -0.7}, "Mn 3d": {"electrons_per_atom": 5.9, "centre_eV": -2.37, "lower_mark_eV": -3.8, "upper_mark_eV": -1.0}, "Ru 4d": {"electrons_per_atom": 7.3, "centre_eV": -3.47, "lower_mark_eV": -5.0, "upper_mark_eV": -1.6}}, "states_at_the_fermi_level_per_eV_per_atom": 0.57, "mean_states_per_eV_per_atom_in_ranges_from_the_fermi_level": {"−1.5 to 0 eV": 0.87, "−0.3 to 0 eV": 0.44, "0 to 0.3 eV": 0.7, "0 to 1.5 eV": 1.39}, "shares_at_the_fermi_level_percent": {"V 3d": 66, "Ru 4d": 15, "Mn 3d": 9, "the rest": 10}, "states_at_the_fermi_level_per_eV_per_atom_of_its_element": {"V 3d": 0.6, "Mn 3d": 0.42, "Ru 4d": 0.34}}, "ground_state": {"method": "r²SCAN", "program": "our DFT code", "energy_above_hull_meV_per_atom": 35, "magnetic_order": "ferrimagnetic"}, "notes_on_the_results": {"notes": ["Within 1.5 eV of the Fermi level the density of states, per eV and atom and averaged over about 0.1 eV, is highest (1.93) at +1.15 eV. Within 1.5 eV of the Fermi level it is lowest (0.42) at −0.20 eV."]}, "run_times": {"this_property": ["Our DFT code, r²SCAN single point with density of states (8 atoms, 9×9×9 k-mesh, 17×17×17 k-mesh for the density of states, spin-polarised): 55 s on 16 vCPUs (AMD EPYC)."]}}